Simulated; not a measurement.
{"formula": "TlTiSbO4", "space_group": "P2_1/m", "property": "relaxed structure and formation energy", "method": {"name": "r²SCAN+rVV10", "program": "our DFT code", "known_error": "On layered crystals in our tests, it missed measured formation enthalpies by 0.08 eV per atom and volumes by 1.9% on average. Its competing phases and elements may have used any of our builds. Put on one zero, their energies agreed within 0.13 meV per atom in nine of ten, but about one magnetic run in fifty ended in another state."}, "notes": ["The values with spin–orbit coupling rest on a further run, with no atom moved. All the others leave it out. In our tests on six compounds, our DFT code and VASP differed by 0.01 eV per atom on average in the coupling's effect on the formation energy.", "The hull is built from a list of measured and predicted phases of these elements, in the same method. Most of those were relaxed by a learned potential and then loosely by DFT, which in a few left the potential's cell as it was.", "In our tests the cohesive energies of 22 transition metals missed by 0.4 eV per atom on average, and a compound carries its elements' errors in proportion.", "Without spin–orbit coupling, which lowers free atoms of Tl, Pb, Bi and Po, the cohesive energy is too high.", "A label such as O1 counts that element's sites, in the structure's order.", "Our list of phases has no other structure of this formula, so none was compared.", "In a wide-gap oxide of Ti, V, Nb, Ta, Mo or W, the gap in r²SCAN+rVV10 is typically 0 to 15% below the measured edge of absorption, by our tests.", "With spin–orbit coupling a gap in r²SCAN+rVV10 is usually too narrow, so it needn't be nearer the real one than the gap without."], "caution": "Some of these results are doubtful; see the notes after them.", "structure": {"cell": {"a": 6.206, "b": 5.961, "c": 7.091, "beta": 110.9}, "sites": [["Tl", "2e", 0.1814, 0.25, 0.4861], ["Ti", "2e", 0.5827, 0.25, 0.2614], ["Sb", "2e", 0.8172, 0.25, 0.8594], ["O", "2e", 0.8018, 0.25, 0.1474], ["O", "2e", 0.7559, 0.25, 0.5237], ["O", "4f", 0.4075, 0.5045, 0.2095]], "relaxed_in": "r²SCAN+rVV10", "before_relaxation": {"source": "a calculated one from the Alexandria database", "space_group": "P2_1/m", "cell": {"a": 6.727, "b": 5.973, "c": 7.914, "beta": 112.79}, "sites": [["Tl", "2e", 0.1765, 0.25, 0.4515], ["Ti", "2e", 0.6099, 0.25, 0.2617], ["Sb", "2e", 0.7683, 0.25, 0.8659], ["O", "2e", 0.7766, 0.25, 0.1207], ["O", "2e", 0.8014, 0.25, 0.4882], ["O", "4f", 0.4448, 0.5078, 0.2278]]}}, "values": {"formation_energy_eV_per_atom": -2.067, "energy_above_hull_meV_per_atom": 84, "cohesive_energy_eV_per_atom": 5.13, "band_gap_eV": 3.44, "gap_is_direct": false, "least_direct_gap_eV": 3.49, "density_g_per_cm3": 5.94, "volume_Å3_per_atom": 17.5, "magnetic_order": "none", "formation_energy_with_spin_orbit_eV_per_atom": -2.036, "band_gap_with_spin_orbit_eV": 3.28, "least_direct_gap_with_spin_orbit_eV": 3.42, "dimensions_of_bonding": 3, "is_polar": false, "nearest_neighbours_Å": {"Ti–O": 1.79, "Sb–O": 1.96, "Tl–O": 2.7}, "neighbours": {"Tl": "8 O at 2.70 to 3.17 Å [1 more O at 3.48 Å]", "Ti": "4 O (1 at 1.79, 1 at 1.81 and 2 at 1.83 Å) [TiO₄ tetrahedron, angles 101 to 113°]", "Sb": "4 O (2 at 1.96, 1 at 2.08 and 1 at 2.27 Å) [SbO₄, all to one side, with angles of 84, 88, 97 and 169°]", "O1": "1 Ti at 1.81 Å, 1 Sb at 2.08 Å (Ti–O–Sb 138°) and 1 Tl at 2.70 Å", "O2": "1 Ti at 1.79 Å, 1 Sb at 2.27 Å (Ti–O–Sb 155°) and 3 Tl (1 at 2.75 and 2 at 3.01 Å)", "O3": "1 Ti at 1.83 Å, 1 Sb at 1.96 Å (Ti–O–Sb 172°) and 2 Tl at 3.06 and 3.17 Å"}, "shortest_distances_of_other_pairs_Å": {"Tl–Ti": 3.4, "Ti–Sb": 3.63, "Tl–Tl": 3.78, "Sb–Sb": 3.84, "Tl–Sb": 3.86}, "lowest_mixture_of_other_formulas": [{"formula": "Tl2Ti6O13", "space_group": "C2/m", "share_of_atoms": 0.5, "formation_energy_eV_per_atom": -3.023, "structure_is_by_analogy": true}, {"formula": "TlSbO2", "space_group": "Pbcm", "share_of_atoms": 0.381, "formation_energy_eV_per_atom": -1.224, "structure_is_from": "our own calculations"}, {"formula": "Sb2O3", "space_group": "Pccn", "share_of_atoms": 0.119, "formation_energy_eV_per_atom": -1.449, "structure_is_from": "the Materials Project"}], "energy_above_that_mixture_meV_per_atom": 84}, "notes_on_the_results": {"notes": ["DFT reaches this structure both by itself and after a learned potential has taken the relaxation's first steps. No distortion of lower symmetry was looked for, except any that an order of spins or orbitals brings, so the crystal may be unstable against one.", "The crystal's relaxation moved far from the starting structure.", "Through its 8 O, Tl shares edges with 4 Tl, 4 Ti and 3 Sb, and corners with 2 Tl and 2 Sb. Through its 4 O, Ti shares edges with 4 Tl, and corners with 4 Sb. Through its 4 O, Sb shares edges with 3 Tl, and corners with 2 Tl and 4 Ti.", "The crystal's strongest bonds, judged by their lengths, formed layers before its relaxation, and now form a three-dimensional network. A bond that joins them, Sb–O, has shortened from 3.08 to 2.27 Å.", "The formation energy is relative to hcp Tl, ω-Ti (lower in r²SCAN+rVV10 than its usual form), rhombohedral Sb and O₂ molecules.", "The Sb₂O₃ in the mixture lies 4 meV per atom below its usual form, which is in space group Fd-3m (COD 9007609).", "No moments survive from a start with parallel spins.", "The band gap is indirect, from a point near k = (0, 0.48, 0) to a point near k = (0.5, 0.44, 0). The least direct gap lies at a point near k = (0.13, 0.36, −0.01). Here k is in the reciprocal axes of the conventional cell."]}, "run_times": {"relaxation_and_ground_state": ["The learned potential PET-MAD, first guess at the structure, which DFT may not use (14 atoms): 12 s on 4 vCPUs (AMD EPYC).", "Our DFT code, r²SCAN+rVV10 single point, 3 runs (14 atoms): from 14 s (24 k-points) to 30 s (36 k-points, spin-polarised) on 4 vCPUs (Intel Xeon), summing to 62 s.", "Our DFT code, r²SCAN+rVV10 single point (14 atoms, 160 k-points): 4 s on 16 vCPUs (AMD EPYC).", "Our DFT code, r²SCAN+rVV10 relaxation, 3 runs (14 atoms): from 12 s (36 k-points, 2 steps) to 17 s (36 k-points, 11 steps) on 16 vCPUs (Intel Xeon), summing to 42 s.", "Our DFT code, r²SCAN+rVV10 relaxation (14 atoms, 24 k-points, 2 steps): 17 s on 4 vCPUs (Intel Xeon).", "Our DFT code, r²SCAN+rVV10 single point with band energies, 3 runs (14 atoms, 36 k-points): from 6 s (bands at 114 k-points) to 10 s (bands at 53 k-points) on 16 vCPUs, summing to 22 s.", "Our DFT code, r²SCAN+rVV10+SOC single point with band energies, 2 runs (14 atoms, 24 k-points): 12 s (with a search for the band edges over many further k-points) and 16 s (bands at 16 k-points) on 16 vCPUs (Intel Xeon).", "Together these used 32 vCPU-minutes."]}}